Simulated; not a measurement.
{"formula": "RbCo2CrCl8", "space_group": "R-3", "property": "relaxed structure and formation energy", "method": {"name": "r²SCAN+U+rVV10 (U = 2.3 eV on Co and 1 eV on Cr)", "program": "dft", "known_error": "On oxides and halides with a U in our tests, it missed measured formation enthalpies by 0.03 eV per atom and volumes by 2% on average. Its competing phases and elements may have used any of our builds. Put on one zero, their energies agreed within 0.13 meV per atom in nine of ten, but about one magnetic run in fifty ended in another state."}, "notes": ["A learned potential took the relaxation's first steps, and DFT finished it. No distortion of lower symmetry was looked for, except any that an order of spins or orbitals brings, so the crystal may be unstable against one.", "The hull is built from a list of measured and predicted phases of these elements, in the same method. Most of those were relaxed by a learned potential and then loosely by DFT, which in a few left the potential's cell as it was.", "The energies of the metals with a U, and of O₂, F₂ and Cl₂, each have a shift that is fitted to measured formation enthalpies.", "A label such as Cl1 counts that element's sites, in the structure's order.", "The formation energy is relative to bcc Rb, Co's fitted energy, Cr's fitted energy and Cl₂'s fitted energy.", "Our list of phases has no other structure of this formula, so none was compared.", "In our tests on five chlorides and bromides, the gap in r²SCAN with a U was up to 1.5 eV too narrow.", "r²SCAN+U+rVV10 can choose the wrong magnetic order, or give one to a crystal that really has none."], "caution": "Some of these results are doubtful; see the notes after them.", "structure": {"cell": {"a": 6.132, "c": 26.536}, "sites": [["Rb", "3a", 0, 0, 0], ["Co", "6c", 0, 0, 0.242], ["Cr", "3b", 0, 0, 0.5], ["Cl", "6c", 0, 0, 0.325], ["Cl", "18f", 0.024, 0.325, 0.5515]], "relaxed_in": "r²SCAN+U+rVV10 (U = 2.3 eV on Co and 1 eV on Cr)", "before_relaxation": {"source": "a calculated one from the Alexandria database", "space_group": "R-3", "cell": {"a": 6.172, "c": 29.549}, "sites": [["Rb", "3a", 0, 0, 0], ["Co", "6c", 0, 0, 0.2361], ["Cr", "3b", 0, 0, 0.5], ["Cl", "6c", 0, 0, 0.3104], ["Cl", "18f", 0.0076, 0.3156, 0.5472]]}}, "values": {"formation_energy_eV_per_atom": -1.333, "energy_above_hull_meV_per_atom": 74, "band_gap_eV": 2.01, "gap_is_direct": false, "least_direct_gap_eV": 2.04, "density_g_per_cm3": 3.11, "volume_Å3_per_atom": 24.0, "magnetic_order": "ferrimagnetic", "kind_of_order_is_decided_in_this_method": false, "net_moment_μB_per_formula_unit": 3.0, "dimensions_of_bonding": 3, "is_polar": false, "nearest_neighbours_Å": {"Co–Cl": 2.2, "Cr–Cl": 2.36, "Rb–Cl": 3.55}, "neighbours": {"Rb": "12 Cl (6 at 3.55 and 6 at 3.65 Å) [RbCl₁₂ cuboctahedron]", "Co": "4 Cl (1 at 2.20 and 3 at 2.30 Å) [CoCl₄ tetrahedron, angles 106 to 113°]", "Cr": "6 Cl at 2.36 Å [CrCl₆ octahedron]", "Cl1": "1 Co at 2.20 Å and 3 Rb at 3.55 Å", "Cl2": "1 Co at 2.30 Å, 1 Cr at 2.36 Å (Co–Cl–Cr 121°) and 1 Rb at 3.65 Å"}, "lowest_mixture_of_other_formulas": [{"formula": "CoCl2", "space_group": "R-3m", "share_of_atoms": 0.5, "formation_energy_eV_per_atom": -1.06, "structure_is_from": "the Materials Project"}, {"formula": "Rb3Cr2Cl9", "space_group": "P6_3/mmc", "share_of_atoms": 0.389, "formation_energy_eV_per_atom": -1.846, "structure_is_by_analogy": true}, {"formula": "CrCl3", "space_group": "R-3", "share_of_atoms": 0.111, "formation_energy_eV_per_atom": -1.428, "structure_is_from": "the Materials Project"}], "energy_above_that_mixture_meV_per_atom": 74}, "notes_on_the_results": {"notes": ["Through its 4 Cl, Co shares corners with 3 Cr. Through its 6 Cl, Cr shares corners with 6 Co. That count leaves out Rb.", "The magnetic order is undecided, since the lowest states are too close to rank with confidence.", "Occupations of the d shells' natural orbitals, out of 1 for each spin, with U = 2.3 eV on Co and 1 eV on Cr: Co, majority 1.00 × 2, 0.99 × 3 and minority 0.99 × 2, 0.14, 0.10 × 2; Cr, majority 0.98 × 3, 0.37 × 2 and minority 0.25 × 2, 0.09, 0.08 × 2.", "The electrons with a U may settle in several states, and this is the lowest that a search found in this cell.", "The band gap is indirect, from a point near k = (0.36, 0.33, 0.01) to the zone-boundary point k = (0, 0.5, 1). Both edges of the gap belong to the minority spin. The least direct gap within one spin lies at a point near k = (0.57, −0.24, 1.42). Here k is in the reciprocal axes of the conventional cell."]}, "run_times": {"relaxation_and_ground_state": ["The learned potential PET-OMat, first guess at the structure, which DFT may not use (12 atoms): 13 s on 4 vCPUs (Intel Xeon).", "r²SCAN+U+rVV10 single point, 8 runs (12 atoms, spin-polarised): from 14 s (25 k-points, light settings) to 27 s (32 k-points, light settings) on 4 vCPUs (Intel Xeon), summing to 2.7 min.", "r²SCAN+U+rVV10 single point, 17 runs (spin-polarised): from 7 s (12 atoms, 81 k-points, light settings) to 28 s (24 atoms, 54 k-points, light settings) on 16 vCPUs (Intel Xeon), summing to 4.2 min.", "r²SCAN+U+rVV10 search for the lowest filling of the orbitals, 2 runs (12 atoms, 16 k-points, spin-polarised, light settings): 30 s to 2.1 min each on 4 vCPUs (Intel Xeon).", "r²SCAN+U+rVV10 relaxation, 2 runs (12 atoms, 32 k-points, spin-polarised): 7 s (2 steps) and 19 s (7 steps) on 16 vCPUs (Intel Xeon).", "r²SCAN+U+rVV10 single point (12 atoms, 32 k-points, light settings): 56 s on 4 vCPUs (Intel Xeon).", "r²SCAN+U+rVV10 single point with band energies, 3 runs (12 atoms, 196 k-points, spin-polarised): from 12 s (bands at 15 k-points) to 32 s (bands at 53 k-points) on 16 vCPUs, summing to 58 s.", "Together these used 1.9 vCPU-hours."]}}